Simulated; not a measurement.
{"formula": "Tl3CeY3Se8", "space_group": "R-3m", "property": "electric field gradients and quadrupole couplings", "method": {"name": "r²SCAN+rVV10", "program": "dft", "known_error": "In our tests on 74 crystals, 83 quadrupole couplings of various elements lay typically 10% from the measured ones, and within 25% four times in five, though small ones can be far off."}, "notes": ["The gradients are for atoms at rest. Vzz is the tensor's principal value of largest size. A site's number counts its element's sites in the structure's order.", "Spin–orbit coupling is left out, which can move the gradients at and beside Tl and Ce. In our tests it moved some heavy elements' by next to nothing, and Bi's in Bi₂Se₃ by over half.", "We haven't compared a gradient at Tl with measurement, so the known error doesn't cover it.", "The remaining notes are on the crystal's structure and ground state.", "r²SCAN leaves the 4f electron of trivalent Ce at the Fermi level, which can make an insulator a metal. A partly filled 4f shell has several states in r²SCAN, and a calculation can end in one that is up to 0.1 eV per atom above the lowest."], "caution": "Some of these results are doubtful; see the notes after them.", "values": {"sites": {"Tl": {"Vzz_1e21_V_per_m2": -6.14, "asymmetry": 0.05}, "Ce": {"Vzz_1e21_V_per_m2": null}, "Y": {"Vzz_1e21_V_per_m2": 1.18, "asymmetry": 0.27}, "Se1": {"Vzz_1e21_V_per_m2": 2.63, "asymmetry": 0.0, "Vzz_axis": "along c"}, "Se2": {"Vzz_1e21_V_per_m2": -3.66, "asymmetry": 0.92, "Vzz_axis": "at 14° to its shortest bond (to Ce)"}}}, "structure": {"cell": {"a": 8.281, "c": 23.036}, "sites": [["Tl", "9d", 0.5, 0, 0.5], ["Ce", "3a", 0, 0, 0], ["Y", "9e", 0.5, 0, 0], ["Se", "6c", 0, 0, 0.2647], ["Se", "18h", 0.1664, 0.8336, 0.0685]], "relaxed_in": "r²SCAN+rVV10", "starting_structure": "a calculated one from the Alexandria database"}, "ground_state": {"method": "r²SCAN+rVV10", "program": "dft", "energy_above_hull_meV_per_atom": 39, "magnetic_order": "none"}, "notes_on_the_results": {"notes": ["In 10²¹ V/m², Vzz comes out as +4.8 (asymmetry 0.00) at Ce. That isn't given as a value, since the f shell may be partly filled, and this calculation can't be relied on for which of its orbitals are filled.", "By Löwdin's projections, Se1's p orbital along the axis of Vzz holds 1.54 electrons, and the two across it 1.59 each on average; Se2's p orbital along the axis of Vzz holds 1.55 electrons, and the two across it 1.54 each on average. These counts move charge from anions to cations, so they compare only between sites with like neighbours, and to about 0.03 electron. In our tests an imbalance of under 0.2 electron followed the gradient poorly.", "Where the asymmetry is near 1, Vzz's sign and axis say little.", "The remaining notes are on the crystal's structure and ground state.", "In r²SCAN+rVV10, a gap as narrow as this crystal's is often half the real one, or less.", "Its Ce comes out tetravalent, with no moment, which is doubtful in a compound without N, O, F or Cl: in our tests Ce was trivalent in all 30 such compounds that had a gap and a measured structure, though most of their formulas ask for that. So the real crystal, if it exists, may have moments on Ce, and then a narrower gap or none, whatever the method's usual error."]}, "run_times": {"this_property": ["r²SCAN+rVV10 single point with electric field gradients (15 atoms, 108 k-points): 87 s on 4 vCPUs (Intel Xeon).", "r²SCAN+rVV10 single point (15 atoms, 108 k-points): 99 s on 4 vCPUs (Intel Xeon).", "Together these used 12 vCPU-minutes."]}}